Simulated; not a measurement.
{"formula": "Li8Mn2Fe2O11", "space_group": "P1", "property": "relaxed structure and formation energy", "method": {"name": "r²SCAN+U (U = 1.7 eV on Mn and 2.5 eV on Fe)", "program": "dft", "known_error": "On oxides and halides with a U in our tests, it missed measured formation enthalpies by 0.03 eV per atom and volumes by 1% on average. Its competing phases and elements may have used any of our builds. Put on one zero, their energies agreed within 0.13 meV per atom in nine of ten, but about one magnetic run in fifty ended in another state."}, "notes": ["The hull is built from a list of measured and predicted phases of these elements, in the same method. Most of those were relaxed by a learned potential and then loosely by DFT, which in a few left the potential's cell as it was.", "The energies of the metals with a U, and of O₂, F₂ and Cl₂, each have a shift that is fitted to measured formation enthalpies.", "A label such as Li1 counts that element's sites, in the structure's order.", "The formation energy is relative to bcc Li, Mn's fitted energy, Fe's fitted energy and O₂'s fitted energy.", "Our list of phases has no other structure of this formula, so none was compared.", "Its gap is called direct or indirect in the zone of the magnetic cell, which is twice as large as the crystal's primitive cell and folds its bands.", "In our tests on oxides, the gap in r²SCAN with a U missed measured ones by 0.5 eV on average, and was about as often too wide as too narrow.", "r²SCAN+U can choose the wrong magnetic order, or give one to a crystal that really has none."], "values": {"formation_energy_eV_per_atom": -2.03, "energy_above_hull_meV_per_atom": 63, "band_gap_eV": 1.37, "gap_is_direct": false, "least_direct_gap_eV": 1.49, "density_g_per_cm3": 3.58, "volume_Å3_per_atom": 9.13, "magnetic_order": "antiferromagnetic", "kind_of_order_is_decided_in_this_method": true, "net_moment_μB_per_formula_unit": 0.0, "dimensions_of_bonding": 3, "is_polar": true, "nearest_neighbours_Å": {"Mn–O": 1.78, "Li–O": 1.88, "Fe–O": 1.9}, "neighbours": {"Li1 and Li8": "6 O at 1.99 to 2.37 Å [LiO₆ octahedron, uneven bonds, angles 80 to 100°]", "Li2 and Li4": "5 O at 1.89 to 2.38 Å [distorted LiO₅ square pyramid]", "Li3 and Li6": "6 O at 2.07 to 2.20 Å [LiO₆ octahedron, angles 81 to 97°]", "Li5": "4 O (1 at 1.88, 2 at 1.97 and 1 at 2.00 Å) [LiO₄, with angles of 89 to 149°]", "Li7": "5 O (4 at 1.92 to 2.02 and 1 at 2.29 Å)", "Mn1": "5 O at 1.78 to 1.90 Å [MnO₅ square pyramid]", "Mn2": "6 O at 1.90 to 1.95 Å [MnO₆ octahedron, angles 86 to 93°]", "Fe1": "6 O at 1.98 to 2.09 Å [FeO₆ octahedron, angles 80 to 97°]", "Fe2": "5 O at 1.90 to 2.03 Å", "O1, O3, O5, O6, O7, O9 and O11": "1 Mn at 1.78 to 1.95 Å, 4 Li at 1.92 to 2.37 Å and 1 Fe at 1.90 to 2.09 Å", "O2": "1 Mn at 1.93 Å, 4 Li (2 at 1.97, 1 at 2.07 and 1 at 2.10 Å) and 1 Fe at 2.03 Å", "O4": "4 Li at 1.89 to 2.18 Å, 1 Mn at 1.90 Å and 1 Fe at 1.98 Å", "O8": "4 Li (3 at 1.88 to 2.09 and 1 at 2.38 Å), 1 Mn at 1.94 Å and 1 Fe at 1.98 Å", "O10": "1 Mn at 1.87 Å, 3 Li (1 at 1.91, 1 at 2.00 and 1 at 2.10 Å) and 1 Fe at 1.92 Å"}, "shortest_distances_of_other_pairs_Å": {"Li–Li": 2.56, "Li–Fe": 2.72, "Li–Mn": 2.75, "Mn–Fe": 2.83}, "lowest_mixture_of_other_formulas": [{"formula": "Li2MnO3", "space_group": "C2/m", "share_of_atoms": 0.522, "formation_energy_eV_per_atom": -2.198, "structure_is_from": "the Materials Project"}, {"formula": "LiFeO2", "space_group": "I4_1/amd", "share_of_atoms": 0.261, "formation_energy_eV_per_atom": -1.949, "structure_is_from": "the Materials Project"}, {"formula": "Li5FeO4", "space_group": "Pbca", "share_of_atoms": 0.217, "formation_energy_eV_per_atom": -2.015, "structure_is_from": "the Materials Project"}], "energy_above_that_mixture_meV_per_atom": 63}, "structure": {"cell": {"a": 5.087, "b": 5.073, "c": 8.55, "alpha": 86.02, "beta": 75.13, "gamma": 80.07}, "sites": [["Li", "1a", 0, 0, 0], ["Li", "1a", 0.0563, 0.2948, 0.4141], ["Li", "1a", 0.1419, 0.4902, 0.8413], ["Li", "1a", 0.2933, 0.0077, 0.7033], ["Li", "1a", 0.4392, 0.414, 0.527], ["Li", "1a", 0.575, 0.7397, 0.9253], ["Li", "1a", 0.7205, 0.0192, 0.3288], ["Li", "1a", 0.8181, 0.5263, 0.1787], ["Mn", "1a", 0.2544, 0.7493, 0.2381], ["Mn", "1a", 0.7267, 0.2347, 0.7573], ["Fe", "1a", 0.4226, 0.2438, 0.0924], ["Fe", "1a", 0.8454, 0.7272, 0.6038], ["O", "1a", 0.077, 0.1028, 0.2188], ["O", "1a", 0.0604, 0.3613, 0.6373], ["O", "1a", 0.2029, 0.6224, 0.0609], ["O", "1a", 0.3919, 0.1294, 0.8817], ["O", "1a", 0.4478, 0.4182, 0.2954], ["O", "1a", 0.525, 0.5807, 0.7091], ["O", "1a", 0.5865, 0.8786, 0.1544], ["O", "1a", 0.672, 0.0976, 0.5643], ["O", "1a", 0.7713, 0.3524, 0.954], ["O", "1a", 0.9281, 0.6639, 0.3759], ["O", "1a", 0.9349, 0.8872, 0.7817]], "relaxed_in": "r²SCAN+U (U = 1.7 eV on Mn and 2.5 eV on Fe)", "before_relaxation": {"source": "a calculated one from the Open Quantum Materials Database", "space_group": "P1", "cell": {"a": 5.021, "b": 5.024, "c": 8.626, "alpha": 84.69, "beta": 73.31, "gamma": 80.15}, "sites": [["Li", "1a", 0, 0, 0], ["Li", "1a", 0.0552, 0.2899, 0.4188], ["Li", "1a", 0.1527, 0.5052, 0.8391], ["Li", "1a", 0.3153, 0.0249, 0.6979], ["Li", "1a", 0.4809, 0.4487, 0.5137], ["Li", "1a", 0.5803, 0.7487, 0.9237], ["Li", "1a", 0.6976, 0.0294, 0.3305], ["Li", "1a", 0.8189, 0.5161, 0.1716], ["Mn", "1a", 0.2422, 0.7509, 0.2403], ["Mn", "1a", 0.7428, 0.2475, 0.7569], ["Fe", "1a", 0.4194, 0.2485, 0.0909], ["Fe", "1a", 0.8685, 0.742, 0.6002], ["O", "1a", 0.0643, 0.1102, 0.2168], ["O", "1a", 0.0866, 0.3821, 0.6339], ["O", "1a", 0.2004, 0.6276, 0.058], ["O", "1a", 0.3959, 0.138, 0.8816], ["O", "1a", 0.4399, 0.4112, 0.2957], ["O", "1a", 0.5358, 0.6021, 0.711], ["O", "1a", 0.588, 0.8817, 0.1522], ["O", "1a", 0.7011, 0.1163, 0.5595], ["O", "1a", 0.78, 0.3617, 0.9547], ["O", "1a", 0.8986, 0.6621, 0.381], ["O", "1a", 0.9525, 0.8952, 0.7796]]}}, "notes_on_the_results": {"notes": ["DFT reaches this structure both by itself and after a learned potential has taken the relaxation's first steps. No distortion of lower symmetry was looked for, except any that an order of spins or orbitals brings, so the crystal may be unstable against one.", "Through its 4 to 6 O, each Li shares edges with 3 to 8 Li, 1 to 3 Mn and 0 to 3 Fe, and corners with 2 to 8 Li (Li–O–Li 89 to 178°), 0 to 3 Mn and 0 to 4 Fe. Through its 5 O, Mn1 shares edges with 6 Li and 2 Fe, and corners with 7 Li and 1 Fe. Through its 6 O, Mn2 shares edges with 9 Li and 3 Fe, and corners with 6 Li. Through its 6 O, Fe1 shares edges with 9 Li and 3 Mn, and corners with 6 Li. Through its 5 O, Fe2 shares edges with 5 Li and 2 Mn, and corners with 9 Li and 1 Mn.", "Occupations of the d shells' natural orbitals, out of 1 for each spin, with U = 2.5 eV on Fe and 1.7 eV on Mn: Mn1, majority 1.00, 0.99 × 2, 0.51, 0.49 and minority 0.33, 0.28, 0.17, 0.15, 0.14; Mn2, majority 0.99 × 3, 0.50 × 2 and minority 0.32, 0.31, 0.13 × 2, 0.12; Fe1, majority 1.00 × 3, 0.99 × 2 and minority 0.28, 0.26, 0.10, 0.09 × 2; Fe2, majority 1.00 × 3, 0.99, 0.98 and minority 0.28, 0.24, 0.17, 0.11, 0.10."]}, "run_times": {"relaxation_and_ground_state": ["The learned potential PET-OMat, first guess at the structure, which DFT may not use (23 atoms): 15 s on 4 vCPUs (AMD EPYC).", "r²SCAN+U single point, 50 runs (spin-polarised): from 6 s (23 atoms, 48 k-points, light settings) to 85 s (46 atoms, 112 k-points) on 16 vCPUs, summing to 18 min.", "r²SCAN+U single point (23 atoms, 48 k-points, light settings): 24 s on 4 vCPUs (Intel Xeon).", "r²SCAN+U relaxation, 6 runs (spin-polarised): from 11 s (23 atoms, 48 k-points, 5 steps) to 2.0 min (23 atoms, 108 k-points, 8 steps) on 16 vCPUs, summing to 5.2 min.", "r²SCAN+U search for the lowest filling of the orbitals (23 atoms, 18 k-points, spin-polarised, light settings): 2.1 min on 4 vCPUs (Intel Xeon).", "r²SCAN+U single point with band energies, 2 runs (46 atoms, 112 k-points, spin-polarised): 1.9 min (bands at 82 k-points) and 3.7 min (bands at 113 k-points) on 16 vCPUs (Intel Xeon).", "Together these used 7.9 vCPU-hours."]}}